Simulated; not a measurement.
{"formula": "RbGeI3", "space_group": "Pna2_1", "property": "orbital make-up of the electronic states", "method": {"name": "r²SCAN+rVV10, with Löwdin's projections of the states", "program": "our DFT code", "known_error": "In our tests on 61 crystals, our DFT code and VASP agreed within 0.05 eV on a centre and 1 point on a share nine times in ten, but another choice of orbitals often changes a share by 10 to 60% of itself, and typically moves a centre by 0.1 eV, or by 0.3 for an early metal's d and 0.7 for a metal's p."}, "notes": ["Our DFT code projects the states on free atoms' orbitals, made orthogonal by Löwdin's method, and our own script averages over energy, so counts and shares are approximate.", "A shell's centre is the mean energy of the middle 80% of its filled states, over all its element's atoms, and its marks are the means around their 10% and 90% points. Its count includes its share of the bonds, so a formally empty shell has one too.", "Energies are from the valence-band top, and states are counted down to −17 eV. A shell may have gaps between its marks, so its centre is a mean and needn't be a level. Weight in a distant band can pull a mark far out, and the centre too.", "The shares of the highest filled and the lowest empty state are means over any states that are degenerate with them. Those within 0.3 eV can differ, since a flatter band nearby can outweigh that state.", "The rest of the states lies in shells that aren't named, such as most elements' outer s, or in no orbital, as between the atoms. Most metals' empty p shells aren't projected on, so their neighbours' counts and shares take in part of that weight.", "These states are calculated without spin–orbit coupling, which would split I 5p and Rb 4p.", "The remaining notes are on the crystal's structure and ground state.", "The gap of a halide in r²SCAN+rVV10 is typically 25 to 35% too narrow, by our tests.", "With spin–orbit coupling a gap in r²SCAN+rVV10 is usually too narrow, so it needn't be nearer the real one than the gap without."], "caution": "The crystal's structure or ground state is in some doubt; see the notes after the results.", "structure": {"cell": {"a": 8.651, "b": 7.94, "c": 11.835}, "sites": [["Rb", "4a", 0.0927, 0.0416, 0], ["Ge", "4a", 0.0352, 0.5207, 0.2287], ["I", "4a", 0.0051, 0.5852, 1.0009], ["I", "4a", 0.1883, 0.8137, 0.2854], ["I", "4a", 0.1996, 0.8226, 0.7108]], "relaxed_in": "r²SCAN+rVV10", "starting_structure": "a calculated one from the Materials Cloud three-dimensional crystals database, as copied in the data set Massive Atomic Diversity"}, "values": {"filled_shells": {"Rb 4p": {"electrons_per_atom": 6.0, "centre_eV": -10.85, "lower_mark_eV": -10.9, "upper_mark_eV": -10.8}, "Ge 4s": {"electrons_per_atom": 1.9, "centre_eV": -6.96, "lower_mark_eV": -10.8, "upper_mark_eV": -1.0}, "Ge 4p": {"electrons_per_atom": 2.0, "centre_eV": null, "lower_mark_eV": null, "upper_mark_eV": -1.6}, "I 5p": {"electrons_per_atom": 5.3, "centre_eV": -2.2, "lower_mark_eV": -4.0, "upper_mark_eV": -1.2}}, "shares_within_0.3_eV_of_the_valence_band_top_percent": {"I 5p": 62, "Ge 4s": 27, "Ge 4p": 10, "the rest": 2}, "shares_within_0.3_eV_of_the_conduction_band_bottom_percent": {"Ge 4p": 68, "I 5p": 18, "Ge 4s": 2, "the rest": 13}, "shares_of_the_highest_filled_state_percent": {"I 5p": 64, "Ge 4s": 30, "Ge 4p": 5, "the rest": 1}, "shares_of_the_lowest_empty_state_percent": {"Ge 4p": 72, "I 5p": 15, "Ge 4s": 2, "the rest": 12}}, "ground_state": {"method": "r²SCAN+rVV10", "program": "our DFT code", "energy_above_hull_meV_per_atom": 9, "magnetic_order": "none"}, "notes_on_the_results": {"notes": ["Part of Ge 4p lies far down, among the s bands, which pull its lower mark down to −11.6 eV, and can pull its centre too, which comes out at −4.03 eV, so neither is given as a value.", "The highest energy at which Rb 4p holds most of the states is −10.76 eV, and the next band begins 2.15 eV above that.", "The remaining notes are on the crystal's structure and ground state.", "The crystal lies 9 meV per atom above another structure of this formula, one from the Materials Project in space group P2_12_12_1.", "The ground state's band edges weren't searched for again with spin–orbit coupling, so its gap with that may be too wide."]}, "run_times": {"this_property": ["Our DFT code, r²SCAN+rVV10 single point with density of states (20 atoms, 36 k-points, 245-point k-mesh for the density of states): 77 s on 16 vCPUs (AMD EPYC)."]}}